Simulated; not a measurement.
{"material": "amorphous SiO₂/largely crystalline HfO₂ with an oxide layer of 50% Dy and 50% V", "family": "dipole layers between amorphous silica and largely crystalline hafnia", "design": {"dopant": "Dy", "codopant": "V", "share": 50}, "added_cations_1e14_per_cm2": {"Dy": 3.63, "V": 3.63}, "method": "Learned potentials made this structure. NEP89 quenched the two films, and PET-MAD relaxed them, and then, with every mass set to 25 u, melted the middle of the stack at 5000 K, held it at 3200 K for 4.5 ps, cooled it to 1400 K in 9 ps and then to 100 K, and relaxed it. r²SCAN in our DFT code at 500 eV (PAW, Γ point, dipole correction) then relaxed it for up to 12 steps, towards 0.12 eV/Å. Atoms tagged 0 stayed where the potentials put them, and those tagged 2 moved as one body. The undoped stacks' and crystalline oxides' values were calculated beforehand in our DFT code, with the same PAW files. A threshold shift is the vacuum step of a blank, which is the same stack with a layer of HfO₂, less this stack's. The learned potential is poor for open 4f shells, so it melted Y in place of Dy, and only the DFT relaxation tells the two apart. There Dy is trivalent, with its 4f electrons held in the core, so their levels are left out of the gap.", "check_against_measurements": "This method missed its check: for six elements, differences between mean shifts were 0.32 V off, where 0.25 was allowed and predicting no change gives 0.44. That supports a large change's direction, and not its size. The other quantities are unchecked. Measured with Dy alone, in other stacks: about −0.25 V from a 1 nm cap, of which an unknown share reached the interface (Van Elshocht et al., Journal of Vacuum Science and Technology B 27, 209, 2009). No measured shift was compared for V.", "limits": "There is no silicon channel, gate metal or fixed charge, and the layer was put at the interface by hand. The potentials have no explicit long-range electrostatics. PET-MAD's energies favour large dipoles more than r²SCAN's do, so it probably exaggerates differences between layers. The slab's free faces can set its gap. The melt's height is fixed by an assumed volume for each oxide, which the added thickness mostly repeats.", "note": "This is one small glass. Its step scatters from glass to glass by 0.6 to 1.2 V, depending on the layer, so only the mean of many is a prediction. A state's shares are as our DFT code divides it among the atoms, and another division would give other shares.", "caution": "Some of these results are doubtful; see the notes after them.", "zero_of_the_shifts": "The blank only adds HfO₂ to HfO₂, which should shift nothing, yet its vacuum step lies 0.26 ± 0.05 V from that of the stack with no layer, for an unknown cause. So the zero of these shifts is unsure by about that much, and those from the blank were mostly more negative than the measured ones.", "threshold_shift_of_all_cells_V": {"mean": -0.297, "standard_error": 0.083, "cells": 126, "mean_from_the_stack_with_no_layer": -0.037}, "r2SCAN": {"vacuum_step_hafnia_less_silica_eV": -2.241, "slab_gap_eV": 2.219, "highest_filled_state_shares": {"O": 0.95, "Si": 0.03, "Hf": 0.0, "V": 0.0, "Dy": 0.01}, "lowest_empty_state_shares": {"O": 0.21, "Si": 0.0, "Hf": 0.02, "V": 0.77, "Dy": 0.01}, "threshold_shift_V": 1.265, "largest_force_left_eV_per_angstrom": 0.099, "dopants": {"Dy": {"effective_coordination_number": 4.91, "oxygen_bond_angstrom": 2.25, "share_of_its_oxygens_on_Si": 0.28, "share_of_its_oxygens_on_Hf": 0.33}, "V": {"effective_coordination_number": 3.66, "oxygen_bond_angstrom": 1.72, "share_of_its_oxygens_on_Si": 0.07, "share_of_its_oxygens_on_Hf": 0.4}}, "Si_O_Si_bridges": 45, "oxygens_on_one_Si": 6, "O_O_bonds": 0}, "structure_from_the_learned_potentials": {"cell_angstrom": [10.5, 10.5, 30.0], "elements": "O O O O O O Si O Si Si Si O O O O O Si Si Si O O O O O O Si Si Si O O O Si O O O O Si O O O O Si O O O O Si Si O O Si Si O O Si O O O O O Si Si Si Si O O O Si O O O Si O O Hf O O Hf O Hf O O O Hf O Hf O O O O Hf O Hf Hf Hf Hf O O O O O O Hf O O O Hf O Hf O O O O Hf O O Hf Hf O O O Hf O O Hf O Hf O O O Hf Hf O O O Hf Hf O O O O Hf O O V O Dy V V O Dy O O O O O V O O O Dy O Dy O O O O O", "tags": "101110011011010001010010011000100001011110010000100011110011111001010101211122122221221112212111211211222111121122221212211221122111221221112221111111111111111111111111", "positions_angstrom": [[7.831, 2.649, 9.944], [5.072, 6.774, 6.7], [5.733, 5.736, 10.014], [7.853, 4.282, 11.899], [1.46, 8.187, 12.035], [7.881, 7.636, 6.362], [1.552, 8.604, 6.705], [5.848, 8.175, 11.061], [4.173, 5.311, 10.024], [4.148, 9.952, 6.537], [8.325, 0.035, 11.858], [1.89, 5.81, 12.859], [2.979, 3.093, 6.607], [3.698, 1.942, 12.879], [3.766, 5.393, 8.429], [9.77, 1.144, 8.794], [4.413, 2.364, 6.838], [5.814, 8.842, 12.558], [8.202, 1.289, 9.198], [3.893, 3.825, 10.708], [1.189, 4.68, 8.189], [5.832, 3.13, 6.53], [1.896, 0.1, 12.546], [2.469, 7.542, 7.569], [9.342, 5.638, 5.641], [1.919, 6.728, 11.498], [3.394, 0.331, 13.141], [9.357, 4.074, 6.088], [6.7, 7.83, 8.554], [0.802, 9.751, 7.568], [1.058, 6.532, 10.151], [0.252, 5.694, 9.05], [4.373, 0.968, 5.99], [9.897, 6.681, 8.049], [2.63, 5.498, 6.106], [8.007, 6.716, 10.652], [3.447, 0.871, 8.991], [8.299, 1.616, 12.296], [0.831, 9.878, 10.141], [5.896, 2.481, 11.69], [9.737, 5.844, 12.495], [7.42, 2.819, 6.81], [1.883, 1.278, 8.808], [4.01, 5.367, 14.589], [0.444, 3.66, 6.0], [4.423, 2.023, 8.427], [1.805, 4.212, 6.732], [0.62, 0.262, 8.808], [7.198, 9.723, 12.648], [3.784, 10.035, 8.13], [9.432, 7.019, 6.509], [6.34, 7.835, 6.976], [4.533, 9.87, 12.536], [9.703, 4.859, 9.983], [6.569, 7.142, 10.055], [2.421, 7.538, 14.878], [8.34, 2.939, 5.402], [7.462, 1.465, 7.743], [5.71, 7.843, 13.794], [3.836, 1.068, 10.555], [4.319, 2.395, 11.411], [8.84, 5.443, 11.248], [2.541, 6.021, 14.366], [3.541, 6.37, 7.155], [8.438, 3.956, 7.486], [7.943, 0.049, 10.233], [2.795, 9.296, 5.832], [7.464, 2.778, 11.509], [5.598, 9.187, 6.412], [9.8, 9.9, 12.171], [0.24, 7.899, 5.966], [0.852, 9.657, 11.733], [7.733, 3.26, 22.58], [3.613, 1.659, 20.884], [7.383, 6.733, 20.492], [3.553, 6.851, 18.99], [7.733, 10.261, 22.58], [3.894, 1.506, 23.077], [8.714, 3.324, 18.993], [1.229, 6.755, 24.172], [7.777, 1.508, 24.537], [10.261, 6.757, 22.778], [10.26, 3.257, 22.78], [7.363, 3.247, 20.457], [2.524, 5.006, 24.548], [1.23, 3.255, 24.173], [7.559, 5.777, 15.684], [3.637, 8.478, 20.956], [5.977, 3.308, 18.9], [7.776, 5.007, 24.535], [6.484, 3.254, 24.167], [8.687, 6.797, 18.918], [9.147, 5.006, 23.065], [2.173, 3.33, 20.409], [4.858, 5.086, 19.092], [7.526, 10.239, 20.469], [0.083, 1.505, 24.593], [3.571, 4.984, 20.839], [4.343, 1.283, 17.054], [5.337, 1.504, 24.598], [9.868, 2.858, 14.748], [7.752, 0.13, 16.233], [1.23, 10.254, 24.173], [0.082, 5.006, 24.594], [2.483, 6.759, 22.591], [1.144, 1.294, 20.221], [2.218, 6.765, 20.449], [1.061, 5.034, 20.735], [9.993, 1.747, 19.082], [10.259, 10.255, 22.782], [8.879, 8.468, 20.919], [6.305, 1.364, 20.426], [5.008, 10.255, 22.785], [6.483, 6.754, 24.166], [2.524, 1.509, 24.549], [5.336, 8.504, 24.598], [4.903, 8.443, 19.186], [9.147, 1.506, 23.065], [4.701, 5.154, 17.103], [2.482, 3.26, 22.59], [7.734, 6.759, 22.58], [10.058, 5.035, 19.208], [6.309, 8.545, 20.726], [2.524, 8.508, 24.547], [3.896, 8.505, 23.075], [0.764, 6.733, 18.956], [4.741, 1.714, 19.062], [5.336, 5.005, 24.598], [7.776, 8.507, 24.534], [0.743, 3.392, 18.9], [2.463, 10.294, 20.548], [10.042, 8.339, 19.225], [0.082, 8.504, 24.595], [5.008, 3.255, 22.785], [6.306, 5.012, 20.696], [6.484, 10.254, 24.167], [9.147, 8.505, 23.064], [8.837, 1.512, 20.907], [8.845, 5.059, 20.904], [2.114, 9.873, 17.025], [5.008, 6.754, 22.783], [3.894, 5.005, 23.076], [2.482, 10.261, 22.591], [3.875, 10.273, 19.126], [7.903, 9.535, 17.342], [10.167, 1.379, 17.171], [0.756, 8.754, 15.56], [3.653, 10.243, 16.489], [0.265, 1.67, 15.56], [3.422, 3.316, 18.778], [3.316, 3.791, 16.151], [4.589, 8.831, 16.912], [9.757, 7.087, 15.197], [6.57, 9.829, 18.58], [0.21, 0.16, 14.783], [1.17, 8.771, 20.344], [8.715, 6.657, 16.523], [1.865, 2.187, 15.716], [9.015, 10.257, 18.992], [1.61, 5.011, 15.286], [10.075, 4.978, 14.382], [6.059, 6.773, 18.889], [5.453, 6.855, 15.659], [9.672, 5.344, 17.122], [9.674, 8.631, 17.229], [3.451, 10.481, 14.764], [3.417, 6.443, 10.918], [7.3, 8.022, 16.692]]}, "structure_after_r2SCAN": {"cell_angstrom": [10.5, 10.5, 30.0], "elements": "O O O O O O Si O Si Si Si O O O O O Si Si Si O O O O O O Si Si Si O O O Si O O O O Si O O O O Si O O O O Si Si O O Si Si O O Si O O O O O Si Si Si Si O O O Si O O O Si O O Hf O O Hf O Hf O O O Hf O Hf O O O O Hf O Hf Hf Hf Hf O O O O O O Hf O O O Hf O Hf O O O O Hf O O Hf Hf O O O Hf O O Hf O Hf O O O Hf Hf O O O Hf Hf O O O O Hf O O V O Dy V V O Dy O O O O O V O O O Dy O Dy O O O O O", "tags": "101110011011010001010010011000100001011110010000100011110011111001010101211122122221221112212111211211222111121122221212211221122111221221112221111111111111111111111111", "positions_angstrom": [[7.847, 2.661, 9.933], [5.072, 6.774, 6.7], [5.717, 5.787, 10.042], [7.841, 4.325, 11.874], [1.447, 8.249, 12.022], [7.881, 7.636, 6.362], [1.552, 8.604, 6.705], [5.82, 8.28, 10.99], [4.162, 5.366, 10.021], [4.148, 9.952, 6.537], [8.294, 0.07, 11.854], [1.815, 5.904, 12.833], [2.979, 3.093, 6.607], [3.653, 2.055, 12.826], [3.766, 5.393, 8.429], [9.77, 1.144, 8.794], [4.413, 2.364, 6.838], [5.757, 8.942, 12.48], [8.202, 1.289, 9.198], [3.873, 3.884, 10.685], [1.189, 4.68, 8.189], [5.832, 3.13, 6.53], [1.84, 0.182, 12.493], [2.469, 7.542, 7.569], [9.342, 5.638, 5.641], [1.896, 6.795, 11.462], [3.34, 0.455, 13.048], [9.357, 4.074, 6.088], [6.7, 7.83, 8.554], [0.802, 9.751, 7.568], [1.046, 6.579, 10.121], [0.252, 5.694, 9.05], [4.373, 0.968, 5.99], [9.897, 6.681, 8.049], [2.63, 5.498, 6.106], [7.989, 6.769, 10.652], [3.447, 0.871, 8.991], [8.278, 1.649, 12.286], [0.811, 9.867, 10.122], [5.887, 2.53, 11.65], [9.688, 5.949, 12.489], [7.42, 2.819, 6.81], [1.883, 1.278, 8.808], [3.948, 5.53, 14.471], [0.444, 3.66, 6.0], [4.423, 2.023, 8.427], [1.805, 4.212, 6.732], [0.62, 0.262, 8.808], [7.156, 9.777, 12.649], [3.784, 10.035, 8.13], [9.432, 7.019, 6.509], [6.34, 7.835, 6.976], [4.49, 9.986, 12.496], [9.707, 4.886, 10.007], [6.554, 7.188, 10.055], [2.401, 7.712, 14.824], [8.34, 2.939, 5.402], [7.462, 1.465, 7.743], [5.578, 7.92, 13.671], [3.827, 1.112, 10.551], [4.311, 2.466, 11.368], [8.821, 5.497, 11.243], [2.484, 6.188, 14.308], [3.541, 6.37, 7.155], [8.438, 3.956, 7.486], [7.922, 0.06, 10.234], [2.795, 9.296, 5.832], [7.462, 2.819, 11.489], [5.598, 9.187, 6.412], [9.763, 9.913, 12.156], [0.24, 7.899, 5.966], [0.81, 9.699, 11.707], [7.453, 3.746, 22.345], [3.368, 2.109, 20.668], [7.153, 7.204, 20.248], [3.324, 7.319, 18.783], [7.452, 10.747, 22.346], [3.614, 1.992, 22.842], [8.481, 3.784, 18.748], [0.949, 7.241, 23.938], [7.497, 1.994, 24.303], [9.981, 7.243, 22.544], [9.98, 3.743, 22.546], [7.137, 3.714, 20.219], [2.244, 5.492, 24.314], [0.949, 3.741, 23.938], [7.31, 6.172, 15.59], [3.381, 8.967, 20.73], [5.743, 3.766, 18.706], [7.496, 5.493, 24.301], [6.204, 3.74, 23.932], [8.458, 7.257, 18.661], [8.866, 5.492, 22.83], [1.921, 3.793, 20.181], [4.619, 5.547, 18.915], [7.301, 10.697, 20.228], [-0.197, 1.991, 24.358], [3.31, 5.452, 20.626], [4.157, 1.733, 16.856], [5.057, 1.99, 24.364], [9.781, 3.101, 14.543], [7.548, 0.61, 16.01], [0.95, 10.74, 23.938], [-0.198, 5.492, 24.36], [2.203, 7.245, 22.356], [0.903, 1.765, 20.008], [1.966, 7.246, 20.211], [0.815, 5.51, 20.496], [9.768, 2.21, 18.856], [9.979, 10.741, 22.547], [8.639, 8.936, 20.678], [6.072, 1.814, 20.207], [4.727, 10.741, 22.551], [6.203, 7.24, 23.931], [2.244, 1.995, 24.315], [5.056, 8.99, 24.363], [4.678, 8.899, 18.981], [8.867, 1.992, 22.83], [4.482, 5.518, 16.964], [2.202, 3.746, 22.355], [7.454, 7.245, 22.345], [9.831, 5.496, 18.971], [6.069, 9.013, 20.51], [2.244, 8.994, 24.312], [3.616, 8.991, 22.841], [0.533, 7.204, 18.72], [4.517, 2.167, 18.874], [5.056, 5.491, 24.363], [7.496, 8.993, 24.3], [0.507, 3.852, 18.681], [2.218, 10.762, 20.311], [9.809, 8.803, 18.979], [-0.198, 8.99, 24.36], [4.727, 3.741, 22.551], [6.073, 5.487, 20.482], [6.204, 10.74, 23.932], [8.867, 8.991, 22.83], [8.587, 1.987, 20.672], [8.599, 5.535, 20.666], [1.91, 10.19, 16.885], [4.728, 7.24, 22.549], [3.614, 5.491, 22.842], [2.202, 10.747, 22.356], [3.635, 10.732, 18.865], [7.717, 9.997, 17.101], [10.043, 1.75, 16.989], [0.676, 8.99, 15.382], [3.46, 10.617, 16.413], [0.163, 1.917, 15.369], [3.189, 3.737, 18.572], [3.282, 3.966, 16.003], [4.414, 9.214, 16.791], [9.542, 7.461, 14.983], [6.379, 10.274, 18.343], [0.085, 0.383, 14.643], [0.929, 9.252, 20.09], [8.492, 7.094, 16.305], [1.766, 2.408, 15.511], [8.791, 10.717, 18.751], [1.555, 5.235, 15.286], [10.021, 5.232, 14.429], [5.828, 7.234, 18.651], [5.199, 7.183, 15.586], [9.501, 5.773, 16.886], [9.499, 9.087, 16.988], [3.337, 10.673, 14.688], [3.398, 6.501, 10.906], [7.122, 8.487, 16.434]]}, "notes_on_the_results": {"known_limit": "Where our DFT code holds a lanthanide's 4f shell in the core, it uses pslibrary's PAW files with an added f projector. That projector was set by agreement with VASP, so a repeat in VASP isn't wholly independent. "}, "run_times": ["melt and quench of 2 cells with the learned potential PET-MAD, 64 runs (168 atoms): 2,543 to 5,725 s each on 4 vCPUs (AMD EPYC, Intel Xeon).", "r²SCAN relaxation in our DFT code, 128 runs (168 atoms): 115 to 1,198 s each on 16 vCPUs (AMD EPYC, Intel Xeon).", "HSE06 single point in our DFT code, 4 runs (168 atoms): 693 to 1,513 s each on 16 vCPUs (AMD EPYC, Intel Xeon)."]}